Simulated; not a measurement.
{"formula": "Ta4AlC3", "space_group": "P6_3/mmc", "property": "the optical frequencies, with the atoms that move in each", "method": {"name": "lattice dynamics at Γ, starting from the crystal as relaxed in RPBE", "program": "our DFT code", "run_in": "RPBE", "as_run": ["Our DFT code calculated the vibrations at Γ by perturbation theory in RPBE, for the relaxed crystal."], "in_general": "The harmonic frequencies at the zone centre of the primitive cell are calculated in the ground state's own method and magnetic order, for a metal or an insulator. They leave out the longitudinal shift, anharmonicity and the rest of the zone, so they can't show that a crystal is stable. Against 15 or more crystals' measurements, r²SCAN's and HSE06's highest frequency was typically 2 or 3% off, more if soft. Our DFT code gives the force constants, or VASP the forces on displaced atoms, from which our own scripts take them. The scripts impose the crystal's symmetry and the acoustic sum rule, and find the modes.", "caveats": ["Two forms have this group. This is α, of the Ti₄AlN₃ type, and β is calculated apart."]}, "notes": ["Our DFT code calculated the vibrations at Γ by perturbation theory in RPBE, for the relaxed crystal."], "values": {"lowest_optical_vibration_at_Γ_in_cm⁻¹": 39, "highest_vibration_at_Γ_without_the_longitudinal_shift_in_cm⁻¹": 660}, "structure": {"cell": {"a": 3.152, "c": 24.369}, "sites": [["Ta", "4e", 0, 0, 0.1571], ["Ta", "4f", "1/3", "2/3", 0.0552], ["Al", "2c", "1/3", "2/3", 0.25], ["C", "2a", 0, 0, 0], ["C", "4f", "1/3", "2/3", 0.6079]], "relaxed_in": "RPBE", "starting_structure": "a measured one from the Crystallography Open Database"}, "notes_on_the_results": {"notes": ["Optical vibrations at Γ in cm⁻¹, each with the element that has the largest share of its kinetic energy: 39 (×2, 95% Ta), 58 (95% Ta), 63 (×2, 92% Ta), 78 (×2, 97% Ta), 97 (91% Ta), 114 (×2, 93% Ta), 119 (×2, 96% Ta), 121 (×2, 99% Ta), 124 (×2, 100% Ta), 125 (98% Ta), 171 (×2, 90% Al), 171 (×2, 90% Al), 171 (95% Ta), 183 (100% Ta), 200 (98% Ta), 206 (100% Ta), 323 (92% Al), 324 (91% Al), 534 (×2, 97% C), 534 (×2, 97% C), 586 (95% C), 586 (95% C), 629 (×2, 98% C), 630 (98% C), 630 (98% C), 630 (×2, 97% C), 632 (×2, 98% C), 633 (×2, 97% C), 658 (100% C), 660 (100% C).", "Each element's frequency in cm⁻¹, if one of its atoms moved in every primitive cell, all in step, with the other atoms held, as a root mean square over sites and directions: Ta 144, Al 226 and C 601. That leaves out the forces between an atom and its own copies, the nearest 3.2 Å away, so an atom that moved alone could be far faster. The root mean square of all the frequencies at Γ, with the three acoustic ones as zero, is 390 cm⁻¹."]}, "run_times": {"this_calculation": ["Our DFT code, RPBE DFPT Γ-point phonons with their ground state (16 atoms, 512 k-points): 3.0 min on 16 vCPUs (Intel Xeon)."]}}